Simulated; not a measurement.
{"formula": "Ta3FeB7", "space_group": "Cmcm", "property": "electric field gradients and quadrupole couplings", "method": {"name": "r²SCAN", "program": "dft", "known_error": "In our tests on 74 crystals, 83 quadrupole couplings of various elements lay typically 10% from the measured ones, and within 25% four times in five, though small ones can be far off."}, "notes": ["The gradients are for atoms at rest. Vzz is the tensor's principal value of largest size. A coupling is the size of eQVzz/h, for the isotope's tabulated quadrupole moment Q (Stone, IAEA, INDC(NDS)-0833, 2021). A site's number counts its element's sites in the structure's order.", "Spin–orbit coupling is left out, which can move the gradients at and beside Ta. In our tests it moved some heavy elements' by next to nothing, and Bi's in Bi₂Se₃ by over half.", "The remaining notes are on the crystal's structure and ground state.", "r²SCAN puts the magnetic metals Cr, Fe and Co too low in energy beside many of their compounds, so one that has been made can seem unstable, most of all where that element is among its competing phases."], "caution": "Some of these results are doubtful; see the notes after them.", "structure": {"cell": {"a": 3.158, "b": 14.24, "c": 8.74}, "sites": [["Ta", "4c", 0, 0.2494, 0.25], ["Ta", "8f", 0, 0.1071, 0.5543], ["Fe", "4c", 0, 0.0493, 0.25], ["B", "4c", 0, 0.4317, 0.25], ["B", "8f", 0, 0.2728, 0.5337], ["B", "8f", 0, 0.368, 0.6513], ["B", "8f", 0, 0.4853, 0.5944]], "relaxed_in": "r²SCAN", "starting_structure": "a calculated one from the Alexandria database"}, "values": {"sites": {"Ta1": {"Vzz_1e21_V_per_m2": 5.69, "asymmetry": 0.03, "isotope": "181Ta", "quadrupole_coupling_size_MHz": 436, "highest_NQR_line_MHz": 93.4}, "Ta2": {"Vzz_1e21_V_per_m2": -5.3, "asymmetry": 0.24, "isotope": "181Ta", "quadrupole_coupling_size_MHz": 407, "highest_NQR_line_MHz": 86.6}, "Fe": {"Vzz_1e21_V_per_m2": -1.83, "asymmetry": 0.32}, "B1": {"Vzz_1e21_V_per_m2": 0.36, "asymmetry": 0.75, "Vzz_axis": "along b", "isotope": "11B", "quadrupole_coupling_size_MHz": 0.351, "highest_NQR_line_MHz": 0.191}, "B2": {"Vzz_1e21_V_per_m2": -0.5, "asymmetry": 0.15, "Vzz_axis": "at 15° to its shortest bond (to B)", "isotope": "11B", "quadrupole_coupling_size_MHz": 0.487, "highest_NQR_line_MHz": 0.244}, "B3": {"Vzz_1e21_V_per_m2": -0.33, "asymmetry": 0.81, "Vzz_axis": "towards a neighbouring B", "isotope": "11B", "quadrupole_coupling_size_MHz": 0.322, "highest_NQR_line_MHz": 0.178}, "B4": {"Vzz_1e21_V_per_m2": -0.3, "asymmetry": 0.46, "Vzz_axis": "at 19° to its shortest bond (to B)", "isotope": "11B", "quadrupole_coupling_size_MHz": 0.297, "highest_NQR_line_MHz": 0.154}}}, "ground_state": {"method": "r²SCAN", "program": "dft", "energy_above_hull_meV_per_atom": 51, "magnetic_order": "none"}, "notes_on_the_results": {"notes": ["By Löwdin's projections, B1's p orbital along the axis of Vzz holds 0.88 electrons, and the two across it 0.90 each on average; B2's p orbital along the axis of Vzz holds 0.89 electrons, and the two across it 0.88 each on average; B3's p orbital along the axis of Vzz holds 0.88 electrons, and the two across it 0.89 each on average. These counts move charge from anions to cations, so they compare only between sites with like neighbours, and to about 0.03 electron. In our tests an imbalance of under 0.2 electron followed the gradient poorly.", "At Ta1, Ta2 and Fe, a coarser mesh of k-points may change the gradient by up to a quarter, or by 0.04 × 10²¹ V/m² where it is small.", "Where the asymmetry is near 1, Vzz's sign and axis say little."]}, "run_times": {"this_property": ["r²SCAN single point with electric field gradients, 2 runs (22 atoms): 12 s (540 k-points) and 21 s (1,120 k-points) on 16 vCPUs (AMD EPYC).", "r²SCAN single point (22 atoms, 540 k-points): 18 s on 16 vCPUs (AMD EPYC).", "Together these used 14 vCPU-minutes."]}}